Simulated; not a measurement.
{"material": "AgMg(110) on CaF₂(110) (fluorite structure)", "family": "metal films on oxides and halides", "design": {"metal": "AgMg(110)", "substrate": "CaF2(110)"}, "interface": "AgMg(110) on CaF₂(110) (fluorite structure)", "metal_structure": "caesium chloride", "model": "A clean film on a clean face, at 0 K. It is strained to a common cell with at least six of its atoms to a layer, and never to a smaller one or a multiple of that, even where the two lattices match, so it usually meets the face at many different sites. The work of adhesion is the work to part them, or twice the metal's surface energy if that is less. The contact angle follows from it by the Young–Dupré equation.", "method": "r²SCAN+rVV10 with PAW at 450 eV, in the DFT code. The learned potential PET-MAD searched for the face's reconstruction and the film's placing, and DFT relaxed the lowest that it found, with the ceramic's lower half held and the film's outer layers rigid. There is no dipole correction. Each material's crystal and surface energy, and an insulator's band edges, were calculated once beforehand, and aren't among this design's timed runs.", "check_against_measurements": {"summary": "The work of adhesion was compared with published wetting, mostly read at second hand (Harding 1970, Ogino 1973, Li 1992, Gladkikh 2015, and others). Nearly all is of liquid drops, whose works were divided by 0.78, the median ratio of the liquids' measured tensions to the calculated surface energies. On 46 pairs, changes were 0.73 J/m² off, against 0.84 for predicting none, but changes of substrate alone were no better than predicting none, and Fe, Co and Ni on silica came out about 1 J/m² too low. So the least change is supported only for a change of metal. A single contact angle, fitted to all pairs, does better, at 0.60. Pairs that reacted in the laboratory were left out, though some are allowed here, such as Ti on MgO. The angle was not scored, and the height and the barrier are unchecked. Three pairs that were found later, on Y₂O₃ and BaTiO₃, were missed by 0.4 to 0.6 J/m², and leave those figures nearly as they are. Only 16 of the listed crystals were compared, so the rest are unchecked, as are films of Sb, Bi and compounds.", "properties": {"work of adhesion": {"bar": "missed, with an error in a change of 0.73 J/m² where at most 0.45 was allowed, and 73% of signs right where 80% were needed", "least_change_taken_as_resolved": "0.8 J/m²"}}, "failed": {"a work of adhesion's change between two substrates": "an error in a change of 0.68 J/m², against a bar of 0.45 and 0.60 for predicting no change"}}, "warnings": ["The film is perfectly ordered, and none of its elements is let gather at a face. Its contact angle is only formal."], "work_of_adhesion_J_per_m2": 0.58, "work_to_part_J_per_m2": 0.58, "work_to_part_before_sides_relax_J_per_m2": 1.06, "work_to_part_by_PET_MAD_J_per_m2": 0.71, "given_back_as_sides_relax_J_per_m2": {"film": 0.1, "ceramic": 0.38}, "contact_angle_degrees": 118, "metal_surface_energy_J_per_m2": 1.09, "ceramic_surface_energy_mean_of_both_faces_J_per_m2": 0.86, "first_layer_above_highest_ceramic_atom_angstrom": 2.14, "first_layer_to_nearest_ceramic_atom": {"Ag–F": {"least_angstrom": 3.19, "mean_angstrom": 3.38, "film_atoms": 4, "film_atoms_near_the_least": 4, "near_means_within_angstrom": 0.35}, "Ag–Ca": {"least_angstrom": 3.25, "mean_angstrom": 3.39, "film_atoms": 4, "film_atoms_near_the_least": 3, "near_means_within_angstrom": 0.35}, "Mg–F": {"least_angstrom": 1.93, "mean_angstrom": 2.42, "film_atoms": 4, "film_atoms_near_the_least": 3, "near_means_within_angstrom": 0.35}, "Mg–Ca": {"least_angstrom": 3.29, "mean_angstrom": 3.38, "film_atoms": 4, "film_atoms_near_the_least": 4, "near_means_within_angstrom": 0.35}}, "in_the_top_angstrom_of_a_cell_of_the_bare_face": "2 F and 1 Ca", "area_angstrom2": 62.2, "film_principal_strains": [0.0089, 0.0089], "angle_as_laid_between_film_shortest_in_plane_bond_and_face_shortest_repeat_degrees": 0.0, "k_mesh": [4, 3, 1], "electron_barrier_with_HSE06_edges_eV": 2.64, "ceramic_HSE06_gap_on_its_mesh_eV": 9.53, "barrier_range_over_the_middle_atoms_eV": 0.48, "barrier_definition": "The bulk's HSE06 conduction edge, lined up on the electrostatic potential at the slab's middle atoms, less the slab's r²SCAN+rVV10 Fermi level. The range is the span of those atoms' line-ups. That span is between single sites of a thin, relaxed slab, and isn't the mean's error. In 173 test designs the innermost atoms alone moved the mean by at most about 0.25 eV.", "bulk_HSE06_and_r2SCAN_edges_seconds_on_16_CPUs": 4, "crystals": ["AgMg is indexed in Pm-3m, with a = 3.288 Å, as DFT relaxed it. It started from the Crystallography Open Database's entry 1509456, which PET-MAD relaxed first."], "structure_relaxed_by_PET_MAD": {"cell_angstrom": [[3.83, 5.416, 0.0], [-7.66, 5.416, 0.0], [0.0, 0.0, 28.58]], "elements": ["F", "F", "F", "F", "F", "F", "Ca", "Ca", "Ca", "F", "F", "F", "F", "F", "F", "Ca", "Ca", "Ca", "F", "F", "F", "F", "F", "F", "Ca", "Ca", "Ca", "F", "F", "F", "F", "F", "F", "Ca", "Ca", "Ca", "F", "F", "F", "F", "F", "F", "Ca", "Ca", "Ca", "Mg", "Mg", "Mg", "Mg", "Ag", "Ag", "Ag", "Ag", "Mg", "Mg", "Mg", "Mg", "Ag", "Ag", "Ag", "Ag", "Mg", "Mg", "Mg", "Mg", "Ag", "Ag", "Ag", "Ag", "Mg", "Mg", "Mg", "Mg", "Ag", "Ag", "Ag", "Ag"], "positions_angstrom": [[-5.745, 4.127, 5.501], [1.915, 4.127, 5.501], [-1.915, 4.127, 5.501], [-1.915, 6.711, 5.5], [-5.745, 6.711, 5.5], [1.915, 6.711, 5.5], [-3.83, 5.419, 5.657], [-0.0, 0.002, 5.657], [-0.0, 5.419, 5.657], [-3.83, 6.778, 7.443], [-0.0, 1.362, 7.443], [-0.0, 6.778, 7.443], [-3.83, 9.474, 7.443], [-0.0, 4.058, 7.443], [-3.83, 4.058, 7.443], [-1.915, 8.126, 7.361], [1.915, 2.71, 7.361], [-1.915, 2.71, 7.361], [-5.745, 4.062, 9.341], [1.915, 4.062, 9.341], [-1.915, 4.062, 9.341], [-1.915, 6.77, 9.341], [-5.745, 6.77, 9.341], [-1.915, 1.354, 9.341], [-3.83, 5.416, 9.342], [0.0, 0.0, 9.342], [-0.0, 5.416, 9.342], [-3.809, 6.788, 11.188], [-0.065, 1.352, 11.38], [0.081, 6.801, 11.348], [-3.858, 9.48, 11.577], [0.087, 4.092, 11.316], [-3.923, 4.074, 11.278], [-1.916, 8.092, 11.223], [1.909, 2.662, 11.212], [-1.902, 2.766, 11.206], [-5.56, 4.13, 13.734], [0.832, 3.747, 14.117], [-1.971, 4.049, 13.088], [-1.978, 6.818, 13.131], [-5.599, 6.772, 13.092], [1.971, 6.387, 13.798], [-3.749, 5.443, 13.071], [0.243, 0.118, 13.305], [-0.181, 5.457, 13.168], [-5.642, 12.096, 15.79], [-9.232, 14.619, 15.696], [-7.237, 9.145, 15.961], [-11.331, 12.118, 16.28], [-8.468, 11.896, 16.311], [-4.357, 9.462, 16.355], [-6.375, 14.92, 16.222], [-2.706, 11.814, 16.368], [-7.394, 13.392, 18.395], [-3.656, 10.717, 18.614], [-9.375, 10.683, 18.559], [-5.516, 7.981, 18.469], [-6.477, 10.678, 18.229], [-10.22, 13.483, 18.392], [-4.577, 13.391, 18.211], [-8.472, 16.018, 18.393], [-5.528, 12.047, 20.756], [-9.358, 14.755, 20.756], [-7.443, 9.339, 20.756], [-11.273, 12.047, 20.756], [-8.4, 12.047, 20.756], [-4.571, 9.339, 20.756], [-6.486, 14.755, 20.756], [-2.656, 12.047, 20.756], [-7.443, 13.401, 23.08], [-3.613, 10.693, 23.08], [-9.358, 10.693, 23.08], [-5.528, 7.985, 23.08], [-6.486, 10.693, 23.08], [-10.315, 13.401, 23.08], [-4.571, 13.401, 23.08], [-8.4, 16.109, 23.08]]}, "structure_relaxed_by_DFT": {"cell_angstrom": [[3.83, 5.416, 0.0], [-7.66, 5.416, 0.0], [0.0, 0.0, 28.58]], "elements": ["F", "F", "F", "F", "F", "F", "Ca", "Ca", "Ca", "F", "F", "F", "F", "F", "F", "Ca", "Ca", "Ca", "F", "F", "F", "F", "F", "F", "Ca", "Ca", "Ca", "F", "F", "F", "F", "F", "F", "Ca", "Ca", "Ca", "F", "F", "F", "F", "F", "F", "Ca", "Ca", "Ca", "Mg", "Mg", "Mg", "Mg", "Ag", "Ag", "Ag", "Ag", "Mg", "Mg", "Mg", "Mg", "Ag", "Ag", "Ag", "Ag", "Mg", "Mg", "Mg", "Mg", "Ag", "Ag", "Ag", "Ag", "Mg", "Mg", "Mg", "Mg", "Ag", "Ag", "Ag", "Ag"], "positions_angstrom": [[-5.745, 4.127, 5.501], [1.915, 4.127, 5.501], [-1.915, 4.127, 5.501], [-1.915, 6.711, 5.5], [-5.745, 6.711, 5.5], [1.915, 6.711, 5.5], [-3.83, 5.419, 5.657], [-0.0, 0.002, 5.657], [-0.0, 5.419, 5.657], [-3.83, 6.778, 7.443], [-0.0, 1.362, 7.443], [-0.0, 6.778, 7.443], [-3.83, 9.474, 7.443], [-0.0, 4.058, 7.443], [-3.83, 4.058, 7.443], [-1.915, 8.126, 7.361], [1.915, 2.71, 7.361], [-1.915, 2.71, 7.361], [-5.745, 4.062, 9.341], [1.915, 4.062, 9.341], [-1.915, 4.062, 9.341], [-1.915, 6.77, 9.341], [-5.745, 6.77, 9.341], [-1.915, 1.354, 9.341], [-3.83, 5.416, 9.342], [0.0, 0.0, 9.342], [0.0, 5.416, 9.342], [-3.812, 6.821, 11.137], [-0.067, 1.35, 11.313], [0.075, 6.809, 11.297], [-3.879, 9.501, 11.478], [0.074, 4.103, 11.24], [-3.904, 4.078, 11.219], [-1.921, 8.131, 11.28], [1.889, 2.68, 11.261], [-1.896, 2.74, 11.246], [-5.572, 4.035, 13.532], [0.868, 3.684, 13.881], [-1.958, 4.077, 13.002], [-1.988, 6.777, 13.041], [-5.623, 6.665, 12.962], [1.988, 6.396, 13.654], [-3.751, 5.426, 13.047], [0.228, 0.072, 13.274], [-0.178, 5.474, 13.149], [-5.615, 12.064, 15.724], [-9.212, 14.523, 15.57], [-7.132, 9.048, 15.78], [-11.304, 12.059, 16.211], [-8.42, 11.813, 16.223], [-4.322, 9.409, 16.257], [-6.346, 14.852, 16.146], [-2.672, 11.747, 16.272], [-7.37, 13.342, 18.315], [-3.683, 10.709, 18.53], [-9.392, 10.669, 18.484], [-5.493, 7.938, 18.383], [-6.494, 10.604, 18.167], [-10.198, 13.469, 18.316], [-4.536, 13.412, 18.148], [-8.484, 15.964, 18.32], [-5.546, 12.038, 20.691], [-9.376, 14.746, 20.691], [-7.461, 9.33, 20.691], [-11.291, 12.038, 20.691], [-8.419, 12.038, 20.691], [-4.589, 9.33, 20.691], [-6.504, 14.746, 20.691], [-2.674, 12.038, 20.691], [-7.461, 13.392, 23.016], [-3.632, 10.684, 23.016], [-9.376, 10.684, 23.016], [-5.546, 7.976, 23.016], [-6.504, 10.684, 23.016], [-10.334, 13.392, 23.016], [-4.589, 13.392, 23.016], [-8.419, 16.1, 23.016]]}, "notes_on_the_results": {"warnings": ["The ceramic's top, from which the height is taken, is at its highest F, and 0.70 Å above the bare face's. Of the atoms in its outer 1 Å, 3 of 6 F have risen by 0.35 to 0.70 Å, 2 of 3 Ca have risen by 0.12 to 0.25 Å and 3 of 6 F have sunk by 0.14 to 0.22 Å. The rest have kept their heights within 0.1 Å."]}, "run_times": ["search of a film's placings with PET-MAD (77 atoms): 52 s on 16 vCPUs (AMD EPYC).", "r²SCAN+rVV10 relaxation of a slab, 5 runs (32 to 77 atoms): 20 to 684 s each on 16 vCPUs (AMD EPYC, Intel Xeon).", "r²SCAN+rVV10 levels of a slab (77 atoms): 55 s on 16 vCPUs (Intel Xeon)."]}